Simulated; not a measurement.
{"film": "amorphous La₂Si₂O₇", "guest": "Ir", "charge": "+1", "method": "Plane-wave PAW DFT in our DFT code, at Γ, in fixed periodic cells with one added atom of the guest. Many starts were proposed by a learned potential, and r²SCAN found every structure here, with a cutoff of 330 eV, coarse grids and a held total spin. Energies are single points at those structures, with a free spin and the program's search for lower electronic states, in r²SCAN, r²SCAN+rVV10 and PBEsol at 570 eV, and in HSE06 and DD-PBE0 at 510 eV. (The cutoffs are smooth, and the program's warnings quote their upper ends, 10% higher.) Another method may prefer another site, spin or path than r²SCAN's. DD-PBE0 is PBE0 with 1/ε∞ of exact exchange, here 0.31. A full shell with a wide gap was tested for a magnetic state only in r²SCAN. There is no spin–orbit coupling, and no thermal or zero-point term. A cell's highest filled and lowest empty Kohn–Sham levels are given where they lie at the guest, shifted for its images, which can put them outside the gap.", "cells": "The film is modelled by 6 periodic cells, with no surface, which were chosen from 8 for a low energy, a wide gap and few dangling bonds. First the learned potential PET-MAD-S 1.6 quenched them from the melt at a median rate of about 70 K/ps, with springs to keep hot anions from pairing. r²SCAN, in an earlier build of our DFT code, then aged each by keeping whichever of over 100 local disturbances lowered it, and r²SCAN+rVV10 relaxed it to zero stress. This record uses 2 of them.", "check_against_measurements": "This film and charge haven't been checked. In the method's main check, which it missed, singly charged ions' barriers in SiO₂ and As₂Se₃ were about a quarter too low. Six looser comparisons were from 56% too low to 31% too high, and four disputed or doubtful measurements were missed by factors of 2 to 9.", "known_errors": "Cells' barriers scatter by a median 21% of their mean. A missed chain leaves a barrier too high, and a missed site too low. Searched twice as hard from another seed, 11 barriers under 2.8 eV moved by a mean of 7% (37% at worst). Higher ones are usually too high: 11 moved by a mean of 12% (39% at worst), mostly downwards. The RPA, at r²SCAN's structures, differed from 113 full shells' barriers by a mean of 4%, and VASP's r²SCAN from 14 barriers by 1%. In cells four times as large, 9 barriers at charge +1 moved by a mean of 1.4%, and 3 other saddles weren't found again. Real films have rarer and deeper traps, and other defects, than a few small cells do.", "film_alone": {"atoms_in_a_cell": {"La": 20, "O": 70, "Si": 20}, "density_g_per_cm3": 4.71, "r²SCAN_permittivity_at_Γ_as_a_median_of_three_cells": {"static": 13.55, "optical": 3.24}, "gap_at_Γ_eV": {"r²SCAN": 4.78, "r²SCAN+rVV10": 4.72, "PBEsol": 4.19, "HSE06": 6.01, "DD-PBE0": 7.32}}, "definitions": "A cell's barrier is the highest top on the lowest chain of hops found that takes the guest from its lowest site to a site at least 10 Å away, and counts from the lowest site. The search, in r²SCAN, pulled the guest from the low sites in many directions, ran elastic bands between some of them, converged the saddles that mattered, and relaxed to both sides of each. The other methods were run only at the first site and r²SCAN's one or two highest tops, so they can miss their own highest. It's that atom's own barrier, with no field and no other defect. The charge is the whole cell's, and the barrier has no correction for its images. The film's strain energy is that of its atoms as they stand, with the guest taken away, over the untouched film. Its lasting change compares the last site with the first, each emptied and relaxed. Two of the film's atoms count as bonded up to 0.33 Å over their covalent radii's sum, unless both are Si, Ge, B or P and they share two or more N, O or C neighbours. A bond is listed as broken or made only if their distance also changes by over 0.5 Å, and a metal's contacts with metals, Si or Ge aren't listed.", "this_charge's_mean_energy_over_the_stablest_at_mid-gap_eV": {"r²SCAN": 0.07, "HSE06": 0.2}, "methods_spread_percent_of_r²SCAN's": 6, "methods_agree_on_the_cells'_order": true, "by_cell": {"cell 1": {"search": "21 paths that a learned potential proposed, 1035 pulls (34 of them drawing together atoms of the film that had lost a bond) and 33 bands met 619 sites and 188 converged saddles, in 50,147 force calls, of which the last 6,421 gained little or nothing. It had gone on from a lower site that was found after it first ended.", "r²SCAN": {"lowest_site": {"film's_bonds_changed": {"broken": {"La–O": 43, "Si–O": 2}, "made": {"La–O": 47, "Si–O": 2}}, "neighbours_Å": "O 2.05, O 2.13, O 2.13, O 2.16, La 3.00, La 3.73", "guest's_Bader_charge_e": 0.45, "cell's_moment_μB": 0, "highest_filled_level": {"over_the_film's_valence_edge_eV": 1.99, "share_on_the_guest": 0.64}, "lowest_empty_level": {"over_the_film's_valence_edge_eV": 4.21, "share_on_the_guest": 0.39}, "film's_strain_energy_eV": 1.68, "atoms_within_3.6_Å_of_the_guest_xyz": "O -0.71 1.63 1.01; O 0.18 -1.82 -1.08; O -0.18 0.55 -2.05; O 0.60 -0.43 2.03; La 2.03 -2.12 0.62; Si -0.14 2.18 -2.20; La -2.08 -0.94 -2.18; La -1.60 0.44 2.72; Si 1.96 0.35 2.58; O 1.11 2.80 -1.45; O 3.12 -0.88 -1.17; O 0.03 -3.29 1.21; O 3.16 -0.16 1.62; La 1.56 -1.37 -2.93"}, "highest_top": {"distance_from_the_lowest_site_Å": 9.8, "film's_bonds_changed_since_then": {"broken": {"La–O": 24}, "made": {"La–O": 17, "Si–O": 1}}, "neighbours_Å": "O 1.90, O 2.06, O 2.11, La 2.95, La 2.99", "guest's_Bader_charge_e": 0.39, "cell's_moment_μB": 0, "highest_filled_level": {"over_the_film's_valence_edge_eV": 1.22, "share_on_the_guest": 0.62}, "lowest_empty_level": {"over_the_film's_valence_edge_eV": 2.73, "share_on_the_guest": 0.57}, "film's_strain_energy_eV": 3.19, "atoms_within_3.6_Å_of_the_guest_xyz": "O 0.73 -0.05 1.75; O 0.47 0.72 -1.87; O -1.59 -0.56 -1.26; Si -1.14 0.70 -2.16; O 2.87 -0.20 -0.44; La -1.63 1.70 1.77; La 1.91 -2.30 -0.03; O -1.79 2.09 -1.63; O 0.06 -2.93 1.44; O -0.15 -2.81 -1.65; La -1.92 -2.68 0.17; O -2.29 -0.98 2.27; Si 1.35 0.27 3.22; La 2.65 2.05 -1.12"}, "hops": [{"top_eV": 1.66, "neighbours_at_the_top_Å": "O 1.79, O 2.09, La 3.00", "next_site_eV": 1.55, "neighbours_there_Å": "O 1.82, O 2.11, O 2.25, La 2.82, La 2.83", "guest_moves_Å": 1.2, "film's_largest_move_Å": 3.1, "lesser_sites_passed": 6}, {"top_eV": 2.99, "top_is": "the highest point of a pull or a band, as no saddle converged", "neighbours_at_the_top_Å": "O 1.82, O 1.93, Si 2.32, La 2.98", "next_site_eV": 0.22, "neighbours_there_Å": "O 2.01, O 2.09, O 2.10, O 2.14", "guest_moves_Å": 2.1, "film's_largest_move_Å": 1.4}, {"top_eV": 1.75, "neighbours_at_the_top_Å": "O 1.92, O 2.04, O 2.32", "next_site_eV": 0.14, "neighbours_there_Å": "O 2.05, O 2.08, O 2.11, O 2.11", "guest_moves_Å": 1.3, "film's_largest_move_Å": 1.5, "lesser_sites_passed": 8}, {"top_eV": 3.23, "neighbours_at_the_top_Å": "O 1.87, O 2.04, O 2.59, La 3.14", "next_site_eV": 1.32, "neighbours_there_Å": "O 2.02, O 2.04, O 2.14, O 2.25, La 3.03", "guest_moves_Å": 4.6, "film's_largest_move_Å": 3.3, "lesser_sites_passed": 5}, {"top_eV": 3.13, "neighbours_at_the_top_Å": "O 1.97, O 2.03, O 2.07, La 2.84", "next_site_eV": 1.79, "neighbours_there_Å": "O 2.04, O 2.05, O 2.09, O 2.16, La 2.81", "guest_moves_Å": 4.2, "film's_largest_move_Å": 1.3, "lesser_sites_passed": 9}, {"top_eV": 3.31, "neighbours_at_the_top_Å": "O 1.90, O 2.06, O 2.11, La 2.95, La 2.99", "next_site_eV": 2.48, "neighbours_there_Å": "O 2.03, O 2.09, O 2.13, O 2.19, La 2.71, La 2.94", "guest_moves_Å": 1.8, "film's_largest_move_Å": 1.8, "lesser_sites_passed": 1}], "film's_bonds_changed_at_the_end": {"broken": {"La–O": 22}, "made": {"La–O": 15, "Si–O": 1}}, "lasting_change_in_the_film_eV": 1.08}}, "cell 2": {"search": "25 paths that a learned potential proposed, 869 pulls (26 of them drawing together atoms of the film that had lost a bond) and 44 bands met 587 sites and 137 converged saddles, in 45,455 force calls, of which the last 7,645 gained little or nothing. It had gone on from a lower site that was found after it first ended.", "r²SCAN": {"lowest_site": {"film's_bonds_changed": {"broken": {"La–O": 16, "Si–O": 1}, "made": {"La–O": 16, "Si–O": 1}}, "neighbours_Å": "O 2.02, O 2.06, O 2.07, O 2.17", "guest's_Bader_charge_e": 0.52, "cell's_moment_μB": 0, "highest_filled_level": {"over_the_film's_valence_edge_eV": 1.8, "share_on_the_guest": 0.67}, "film's_strain_energy_eV": 1.75, "atoms_within_3.6_Å_of_the_guest_xyz": "O 0.66 -1.45 1.25; O 0.12 1.34 1.56; O -0.57 1.48 -1.34; O -0.12 -1.72 -1.32; La -1.71 -2.44 0.34; La 2.55 -1.65 -0.54; Si 1.44 2.07 2.21; Si 0.32 -1.87 2.79; La 1.01 3.18 -0.68; La -0.55 0.30 -3.37; O -3.31 -0.73 0.86; O 2.49 2.32 1.02"}, "highest_top": {"distance_from_the_lowest_site_Å": 4.8, "film's_bonds_changed_since_then": {"broken": {"La–O": 13, "Si–O": 1}, "made": {"La–O": 13, "Si–O": 1}}, "neighbours_Å": "O 2.03, O 2.12, O 2.14, O 2.60, La 3.24", "guest's_Bader_charge_e": 0.45, "cell's_moment_μB": 0, "highest_filled_level": {"over_the_film's_valence_edge_eV": 1.34, "share_on_the_guest": 0.75}, "lowest_empty_level": {"over_the_film's_valence_edge_eV": 2.98, "share_on_the_guest": 0.59}, "film's_strain_energy_eV": 1.51, "atoms_within_3.6_Å_of_the_guest_xyz": "O -1.99 -0.19 -0.31; O 2.10 0.29 0.12; O 0.55 1.46 -1.46; Si 1.67 1.84 -0.22; O -0.52 -0.49 2.50; O -0.07 -2.59 1.06; Si -2.12 -1.40 -1.42; La 1.78 -1.32 2.04; O -0.92 -1.67 -2.45; O 1.04 2.80 0.92; La 1.63 -0.92 -2.65; La -2.18 -2.03 1.83; O 2.26 -2.56 -1.03"}, "hops": [{"top_eV": 1.61, "top_is": "the highest point of a pull or a band, as no saddle converged", "neighbours_at_the_top_Å": "O 1.90, O 2.00, O 2.19, La 3.02", "next_site_eV": 0.16, "neighbours_there_Å": "O 2.05, O 2.05, O 2.06, O 2.17, La 2.75", "guest_moves_Å": 1.6, "film's_largest_move_Å": 1.5}, {"top_eV": 2.43, "neighbours_at_the_top_Å": "O 1.97, O 2.07, O 2.08, O 2.33", "next_site_eV": 0.45, "neighbours_there_Å": "O 1.85, O 2.07, O 2.11", "guest_moves_Å": 2.1, "film's_largest_move_Å": 1.6, "lesser_sites_passed": 4}, {"top_eV": 2.99, "neighbours_at_the_top_Å": "O 2.03, O 2.12, O 2.14, O 2.60, La 3.24", "next_site_eV": 1.37, "neighbours_there_Å": "O 2.06, O 2.06, O 2.15, O 2.16, Si 2.41, O 2.45, La 2.92", "guest_moves_Å": 5.3, "film's_largest_move_Å": 1.7, "lesser_sites_passed": 14}, {"top_eV": 2.57, "neighbours_at_the_top_Å": "O 1.88, O 1.99, O 2.13, Si 2.34", "next_site_eV": 0.45, "neighbours_there_Å": "O 2.05, O 2.08, O 2.11, O 2.12, La 2.78", "guest_moves_Å": 2.5, "film's_largest_move_Å": 0.7, "lesser_sites_passed": 2}, {"top_eV": 2.96, "neighbours_at_the_top_Å": "O 2.04, O 2.06, O 2.10, La 2.98", "next_site_eV": 1.34, "neighbours_there_Å": "O 2.02, O 2.04, O 2.15, O 2.18, Si 2.31", "guest_moves_Å": 3.1, "film's_largest_move_Å": 1.5, "lesser_sites_passed": 3}, {"top_eV": 2.7, "neighbours_at_the_top_Å": "O 2.06, O 2.12, O 2.15, O 2.64, O 2.66", "next_site_eV": 1.45, "neighbours_there_Å": "O 2.05, O 2.10, O 2.12, O 2.23, La 2.85, La 2.94", "guest_moves_Å": 4.6, "film's_largest_move_Å": 1.7, "lesser_sites_passed": 13}], "film's_bonds_changed_at_the_end": {"broken": {"La–O": 11, "Si–O": 1}, "made": {"La–O": 12, "Si–O": 1}}, "lasting_change_in_the_film_eV": -0.09}}}, "doubts": ["Some of these results are doubtful; see the notes after them."], "notes_on_the_results": {"doubts": ["In cell 1 the guest leaves the film damaged, so a lower way probably exists, which may be a collective one."]}, "run_times": ["further relaxations at one charge, in r²SCAN at the searches' cutoff, in our DFT code, 2 runs (111 atoms): 108 to 112 s each on one H100.", "a stretch of the search for hops, in r²SCAN at the searches' cutoff, in our DFT code, 10 runs (111 atoms): 378 to 2,897 s each on one H100.", "searches for saddles and their ends with a learned potential, and not DFT, 8 runs (111 atoms): 547 to 930 s each on one shared H100.", "saddles from proposed paths, in r²SCAN at the searches' cutoff, in our DFT code, 4 runs (111 atoms): 320 to 413 s each on one H100.", "bands that could complete a lower chain, in r²SCAN at the searches' cutoff, in our DFT code, 4 runs (111 atoms): 49 to 85 s each on one H100.", "relaxations of the film with the guest taken out, in r²SCAN at the searches' cutoff, in our DFT code, 4 runs (110 atoms): 291 to 598 s each on 4 vCPUs (AMD EPYC 9755).", "single points in r²SCAN, with the search for lower states, in our DFT code, 10 runs (110 to 111 atoms): 87 to 2,235 s each on 8 vCPUs (AMD EPYC 9755).", "single points in r²SCAN, then r²SCAN+rVV10, then PBEsol, with the search for lower states, in our DFT code, 6 runs (111 atoms): 422 to 1,502 s each on 8 vCPUs (AMD EPYC 9755).", "single points in HSE06, then DD-PBE0, with the search for lower states, in our DFT code, 6 runs (111 atoms): 37 to 86 s each on one H100."]}